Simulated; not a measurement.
{"formula": "C16H28Cl2N4PdS2", "space_group": "P-1", "property": "orbital make-up of the electronic states", "method": {"name": "r²SCAN+rVV10, with Löwdin's projections of the states", "program": "our DFT code", "known_error": "In our tests on 61 crystals, our DFT code and VASP agreed within 0.05 eV on a centre and 1 point on a share nine times in ten, but another choice of orbitals often changes a share by 10 to 60% of itself, and typically moves a centre by 0.1 eV, or by 0.3 for an early metal's d and 0.7 for a metal's p."}, "notes": ["Our DFT code projects the states on free atoms' orbitals, made orthogonal by Löwdin's method, and our own script averages over energy, so counts and shares are approximate.", "A shell's centre is the mean energy of the middle 80% of its filled states, over all its element's atoms, and its marks are the means around their 10% and 90% points. Its count includes its share of the bonds, so a formally empty shell has one too.", "Energies are from the valence-band top, and states are counted down to −12 eV. A shell may have gaps between its marks, so its centre is a mean and needn't be a level. Weight in a distant band can pull a mark far out, and the centre too.", "The shares of the highest filled and the lowest empty state are means over any states that are degenerate with them. Those within 0.3 eV can differ, since a flatter band nearby can outweigh that state.", "The rest of the states lies in shells that aren't named, such as most elements' outer s, or in no orbital, as between the atoms. Most metals' empty p shells aren't projected on, so their neighbours' counts and shares take in part of that weight.", "The remaining notes are on the crystal's structure and ground state.", "In a crystal of molecules, the gap in r²SCAN+rVV10 was typically 35 to 45% narrower than by G₀W₀ in our tests."], "caution": "Some of these results are doubtful; see the notes after them.", "structure": {"cell": {"a": 7.792, "b": 7.681, "c": 9.7, "alpha": 95.68, "beta": 91.93, "gamma": 115.22}, "sites": [["N", "2i", 0.0893, 0.7857, 0.751], ["N", "2i", 0.2479, 0.7932, 0.9378], ["H", "2i", -0.0511, 0.0462, 0.394], ["H", "2i", 0.0973, 0.2998, 0.4269], ["H", "2i", 0.0383, 0.6782, 0.1505], ["H", "2i", 0.1418, 0.1547, 0.2903], ["H", "2i", 0.1743, 0.5422, 0.1405], ["H", "2i", 0.1953, 0.6279, 0.6094], ["H", "2i", 0.3389, 0.9789, 0.1218], ["H", "2i", 0.3373, 0.3555, 0.6537], ["H", "2i", 0.4008, 0.6368, 0.8542], ["H", "2i", 0.4261, 0.0865, 0.6786], ["H", "2i", 0.4569, 0.8271, 0.0882], ["H", "2i", 0.4749, 0.1569, 0.5121], ["H", "2i", 0.4315, 0.4963, 0.3937], ["H", "2i", 0.4652, 0.5598, 0.2231], ["Pd", "1a", 0, 0, 0], ["C", "2i", 0.0322, 0.1762, 0.3463], ["C", "2i", 0.1182, 0.8499, 0.8882], ["C", "2i", 0.1809, 0.6863, 0.1692], ["C", "2i", 0.2001, 0.6902, 0.7148], ["C", "2i", 0.2999, 0.6943, 0.8333], ["C", "2i", 0.3191, 0.8323, 0.0838], ["C", "2i", 0.4883, 0.3875, 0.6673], ["C", "2i", 0.5152, 0.2063, 0.6232], ["S", "2i", 0.2395, 0.7608, 0.3543], ["Cl", "2i", 0.2733, 0.2834, 0.9919]], "relaxed_in": "r²SCAN+rVV10", "starting_structure": "a measured one from the Crystallography Open Database"}, "values": {"filled_shells": {"N 2p": {"electrons_per_atom": 3.1, "centre_eV": -5.94, "lower_mark_eV": -10.5, "upper_mark_eV": -1.8}, "H 1s": {"electrons_per_atom": 0.7, "centre_eV": -5.7, "lower_mark_eV": -10.0, "upper_mark_eV": -3.1}, "Pd 4d": {"electrons_per_atom": 8.8, "centre_eV": -1.62, "lower_mark_eV": -4.5, "upper_mark_eV": -0.1}, "C 2p": {"electrons_per_atom": 3.0, "centre_eV": -5.27, "lower_mark_eV": -8.9, "upper_mark_eV": -1.8}, "S 3p": {"electrons_per_atom": 4.1, "centre_eV": -2.16, "lower_mark_eV": -6.3, "upper_mark_eV": -0.1}, "Cl 3p": {"electrons_per_atom": 5.5, "centre_eV": -1.9, "lower_mark_eV": -3.8, "upper_mark_eV": -0.3}}, "shares_within_0.3_eV_of_the_valence_band_top_percent": {"S 3p": 39, "Pd 4d": 24, "Cl 3p": 19, "C 2p": 11, "H 1s": 3, "N 2p": 2, "the rest": 2}, "shares_within_0.3_eV_of_the_conduction_band_bottom_percent": {"Pd 4d": 37, "Cl 3p": 26, "C 2p": 13, "H 1s": 1, "the rest": 23}, "shares_of_the_highest_filled_state_percent": {"Pd 4d": 31, "S 3p": 23, "Cl 3p": 21, "C 2p": 18, "N 2p": 4, "H 1s": 2, "the rest": 1}, "shares_of_the_lowest_empty_state_percent": {"Pd 4d": 37, "Cl 3p": 24, "C 2p": 12, "H 1s": 2, "the rest": 25}}, "ground_state": {"method": "r²SCAN+rVV10", "program": "our DFT code", "energy_above_hull_meV_per_atom": 186, "magnetic_order": "none"}, "notes_on_the_results": {"notes": ["What a shell has below the lowest energy that is counted, as in the 2s bands of N, O and F, is left out, so its count can be short. That limit may run through a band here, so the marks and centres of N 2p may depend on it.", "The remaining notes are on the crystal's structure and ground state.", "Its volume ends 6% smaller than in the measured structure from which it began. The calculation leaves out thermal and zero-point expansion."]}, "run_times": {"this_property": ["Our DFT code, r²SCAN+rVV10 single point with density of states (53 atoms, 48 k-points, 384-point k-mesh for the density of states): 86 s on 16 vCPUs (AMD EPYC)."]}}